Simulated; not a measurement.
{"formula": "TiTa2AlC2", "space_group": "P6_3/mmc", "property": "orbital make-up of the electronic states", "method": {"name": "r²SCAN, with Löwdin's projections of the states", "program": "our DFT code", "known_error": "In our tests on 61 crystals, our DFT code and VASP agreed within 0.05 eV on a centre and 1 point on a share nine times in ten, but another choice of orbitals often changes a share by 10 to 60% of itself, and typically moves a centre by 0.1 eV, or by 0.3 for an early metal's d and 0.7 for a metal's p."}, "notes": ["Our DFT code projects the states on free atoms' orbitals, made orthogonal by Löwdin's method, and our own script averages over energy, so counts and shares are approximate.", "A shell's centre is the mean energy of the middle 80% of its filled states, over all its element's atoms, and its marks are the means around their 10% and 90% points. Its count includes its share of the bonds, so a formally empty shell has one too.", "Energies are from the Fermi level, and states are counted down to −17 eV. A shell may have gaps between its marks, so its centre is a mean and needn't be a level. Weight in a distant band can pull a mark far out, and the centre too.", "Densities of states are of both spins, and are converged to about 5%, except beside narrow peaks and in dips. Those at the Fermi level are averaged over about 0.1 eV, so beside a steep edge they take in its tail.", "The rest of the states lies in shells that aren't named, such as most elements' outer s, or in no orbital, as between the atoms. Most metals' empty p shells aren't projected on, so their neighbours' counts and shares take in part of that weight.", "These states are calculated without spin–orbit coupling, which would split Ta 5d."], "values": {"filled_shells": {"Ti 3d": {"electrons_per_atom": 2.8, "centre_eV": -3.56, "lower_mark_eV": null, "upper_mark_eV": -0.9}, "Ta 5d": {"electrons_per_atom": 3.9, "centre_eV": -3.42, "lower_mark_eV": null, "upper_mark_eV": -0.8}, "Al 3p": {"electrons_per_atom": 2.2, "centre_eV": -3.36, "lower_mark_eV": -7.2, "upper_mark_eV": -1.6}, "C 2p": {"electrons_per_atom": 3.3, "centre_eV": -4.36, "lower_mark_eV": -6.2, "upper_mark_eV": -2.6}}, "states_at_the_fermi_level_per_eV_per_atom": 0.23, "mean_states_per_eV_per_atom_in_ranges_from_the_fermi_level": {"−1.5 to 0 eV": 0.28, "−0.3 to 0 eV": 0.24, "0 to 0.3 eV": 0.32, "0 to 1.5 eV": 0.37}, "shares_at_the_fermi_level_percent": {"Ta 5d": 60, "Ti 3d": 18, "C 2p": 14, "Al 3p": 4, "the rest": 3}, "states_at_the_fermi_level_per_eV_per_atom_of_its_element": {"Ti 3d": 0.25, "Ta 5d": 0.42, "Al 3p": 0.061, "C 2p": 0.094}}, "structure": {"cell": {"a": 3.082, "c": 18.835}, "sites": [["Ti", "2a", 0, 0, 0], ["Ta", "4f", "1/3", "2/3", 0.1317], ["Al", "2b", 0, 0, 0.25], ["C", "4f", "1/3", "2/3", 0.5677]], "relaxed_in": "r²SCAN", "starting_structure": "a calculated one from the Open Quantum Materials Database"}, "ground_state": {"method": "r²SCAN", "program": "our DFT code", "energy_above_hull_meV_per_atom": 0, "magnetic_order": "none"}, "notes_on_the_results": {"notes": ["Part of Ti 3d lies far down, among the s bands, which pull its lower mark down to −8.6 eV, so that isn't given as a value.", "Part of Ta 5d lies far down, among the s bands, which pull its lower mark down to −8.3 eV, so that isn't given as a value.", "Within 1.5 eV of the Fermi level the density of states, per eV and atom and averaged over about 0.1 eV, is highest (0.74) at the upper end of that range. Within 1.5 eV of the Fermi level it is lowest (0.23) at +0.65 eV."]}, "run_times": {"this_property": ["Our DFT code, r²SCAN single point with density of states (12 atoms, 507 k-points, 2,304-point k-mesh for the density of states): 13 s on 16 vCPUs (AMD EPYC)."]}}